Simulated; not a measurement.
{"formula": "RbBeAs", "space_group": "C2/m", "property": "spin–orbit splittings at the band edges", "method": {"name": "r²SCAN with spin–orbit coupling", "program": "dft", "known_error": "In our tests on 11 semiconductors with no atom heavier than tellurium, r²SCAN's split-off energies were typically 5% under the measured ones (in Carrier and Wei, arXiv:cond-mat/0403409), while its gaps are usually too narrow, and its spin splittings have had only one test against measurement (Sakano et al., arXiv:1205.3005)."}, "notes": ["The bands, and so the gap, were made self-consistent with spin–orbit coupling, with no atom moved.", "The crystal has an inversion, which with time reversal keeps every level twofold, so no band's spins are split.", "Coordinates of k are in the reciprocal axes of the conventional cell.", "The remaining notes are on the crystal's structure and ground state.", "The gap in r²SCAN+rVV10 is typically 20 to 30% too narrow, by our tests."], "structure": {"cell": {"a": 13.429, "b": 3.836, "c": 6.282, "beta": 105.46}, "sites": [["Rb", "4i", 0.0902, 0, 0.3089], ["Be", "4i", 0.2163, 0, 0.9182], ["As", "4i", 0.3603, 0, 0.1987]], "relaxed_in": "r²SCAN+rVV10", "starting_structure": "a calculated one from the Open Quantum Materials Database"}, "values": {"r²SCAN_gap_without_the_coupling_eV": 2.01, "r²SCAN_gap_with_the_coupling_eV": 2.01, "valence_top_at": "zone-boundary point k = (1, 0, 0)", "conduction_bottom_at": "Γ", "valence_spin_splitting_meV": 0, "valence_spin_splitting_coefficient_α_eV_Å": 0, "conduction_spin_splitting_meV": 0, "conduction_spin_splitting_coefficient_α_eV_Å": 0}, "ground_state": {"method": "r²SCAN+rVV10", "program": "dft", "energy_above_hull_meV_per_atom": 0, "magnetic_order": "none"}, "notes_on_the_results": {"notes": ["Without the coupling, neither edge is a threefold level that lies clear of the other bands, so no split-off energy is given."]}, "run_times": {"this_property": ["r²SCAN single point, 2 runs (6 atoms): 5 s (72 k-points) and 8 s (240 k-points) on 4 vCPUs (AMD EPYC).", "r²SCAN single point with band energies, 3 runs (6 atoms, 72 k-points): from 6 s (bands at 137 k-points) to 6 s (bands at 15 k-points) on 4 vCPUs (AMD EPYC), summing to 18 s.", "r²SCAN+SOC single point with band energies (6 atoms, 72 k-points, with a search for the band edges over many further k-points): 14 s on 16 vCPUs (Intel Xeon).", "Together these used 5.8 vCPU-minutes."]}}